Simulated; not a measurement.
{"formula": "SrPtAgAl5", "space_group": "Imm2", "property": "plasma frequency and Fermi velocity", "method": {"name": "r²SCAN", "program": "The DFT code and BoltzTraP2 26.3.1", "known_error": "In our tests on 28 metals, its plasma frequencies missed the measured ones by 13% in the median and were mostly too high, most of all in the magnets Fe and FeSn, at 1.7 and 2.6 times the measured."}, "notes": ["BoltzTraP2 interpolated the bands from 244 irreducible k-points. The sums over the Fermi surface are at 300 K, without spin–orbit coupling. The plasma frequency is Drude's, unscreened. All electrons are taken to have one mean free path λ, which isn't calculated. Correlations that make electrons heavier are left out."], "structure": {"cell": {"a": 4.139, "b": 7.432, "c": 10.04}, "sites": [["Sr", "2a", 0, 0, 0], ["Pt", "2b", 0, 0.5, 0.2409], ["Ag", "2b", 0, 0.5, 0.7538], ["Al", "2b", 0, 0.5, 0.0009], ["Al", "4d", 0, 0.1806, 0.6547], ["Al", "4d", 0, 0.1938, 0.3545]], "relaxed_in": "r²SCAN", "starting_structure": "a calculated one from the Open Quantum Materials Database"}, "values": {"plasma_frequency_eV": 5.13, "rms_fermi_velocity_1e5_m_per_s": 8.72, "resistivity_times_mean_free_path_1e-16_ohm_m2": 17.0, "lowest_plasma_frequency_eV": 4.77, "highest_plasma_frequency_eV": 5.61, "resistivity_times_mean_free_path_along_best_axis_1e-16_ohm_m2": 14.6, "resistivity_times_mean_free_path_along_worst_axis_1e-16_ohm_m2": 19.4}, "ground_state": {"method": "r²SCAN", "program": "dft", "energy_above_hull_meV_per_atom": 31, "magnetic_order": "none"}, "notes_on_the_results": {"notes": ["The plasma frequency is 5.61 eV along a, 4.99 along c and 4.77 along b, with a root mean square of 5.13. On their own k-mesh, these sums have 0.26 states per eV and atom at the Fermi level.", "The resistivity times λ is 14.6 × 10⁻¹⁶ Ω m² along a, 17.9 along c and 19.4 along b, with a harmonic mean of 17.0."]}, "run_times": {"this_property": ["r²SCAN single point with band energies (8 atoms, 288 k-points, bands at 98 k-points): 20 s on 4 vCPUs (AMD EPYC).", "r²SCAN single point with band energies, 2 runs (8 atoms, 288 k-points): 13 s (bands at 244 k-points) and 21 s (bands at 320 k-points) on 16 vCPUs (AMD EPYC).", "BoltzTraP2, band interpolation and Boltzmann transport, 2 runs (8 atoms, 5 bands): 11 s (98 irreducible k-points) and 12 s (244 irreducible k-points) on 4 vCPUs (AMD EPYC).", "Together these used 12 vCPU-minutes."]}}